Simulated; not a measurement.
{"subject": "Diffusion of one Ni adatom at an A step (with a square microfacet) of Rh(111)", "series": ["Adatoms at an A step (with a square microfacet) of Rh(111), in which the adatom changes", "Ni adatoms at an A step (with a square microfacet) of metals' close-packed faces, in which the substrate's metal changes"], "substrate": "The cell has Rh₈₀ and one adatom, in 10.69 × 11.02 Å at 90°, and is 24.1 Å high. It was cut from the fcc crystal (a = 3.780 Å in PBEsol), with close-packed rows along x, and its lowest 40 atoms are held. The slab is the vicinal (3 2 2) face, whose straight steps have no kinks and lie only four or five rows apart. The clean slab was relaxed in each semilocal method, also from one random shake, which found nothing lower by over 0.02 eV. No other reconstruction was tried, whatever the real face does.", "method": {"PBEsol": "Plane-wave PAW in the DFT code, with a cutoff of 420 eV (the middle of a smooth one), 3 × 3 k-points centred on Γ, Gaussian smearing of 0.15 eV extrapolated to zero, and a dipole correction. Spin is collinear, with a free moment. Each site and saddle is converged to 0.03 eV/Å on DFT's own forces, and each saddle's DFT curvature along its path is negative or nearly zero, unless a doubt says otherwise. Forces had an SCF tolerance of 1e-6 eV an atom, which is looser than the default. Each energy had the default, and the program's search for lower electronic states. In a magnetic slab that search keeps the order of the slab's moments.", "r²SCAN+rVV10": "Converged in the same way at its own lattice constant (+0.2%), with a cutoff of 510 eV. PBEsol's points didn't give its barriers, so it had a search of its own, from those paths.", "RPBE": "Converged in the same way at its own lattice constant (+1.9%), with a cutoff of 420 eV. Its points began at PBEsol's, and it had no search of its own for other sites or paths.", "search": "The learned potential PET-OMat-S v1.0.0 and then PET-OMAD-S v1.0.0, corrected to this case's 32 PBEsol points, proposed the structures. From 18 unlike places it found 6 sites and traced 3 paths between sites, and 3 exchanges with one surface atom, of which DFT followed the lowest if it came within about 0.6 eV of the hops. Every energy here is DFT's, but which sites a saddle joins, and the stability of each point in other directions, rest on that corrected potential.", "left_out": "The energies have no zero-point or thermal part, and no spin–orbit coupling. The cell is neutral, and the surface has no defects but those named."}, "known_errors": ["Against 5 measured barriers along steps, r²SCAN+rVV10's median error is 35% (0.27 eV), and against 10 measured Ehrlich–Schwoebel barriers it is 0.15 eV (120% of their mean size), with 0.68 eV the worst. PBEsol's are 39% and 136%, and RPBE's 30% and 98%. Always guessing the median measured value would err by 18% and 0.05 eV (44%), so both miss our marks. It was noticed afterwards that one measured descent probably counts from a trap at the step's brink. Counted so, r²SCAN+rVV10's median error falls to 0.10 eV (85%), which still misses. Real steps have kinks, at which descent can be easier. On flat faces, mostly of metals, r²SCAN+rVV10's barriers have a median error of 26% against 87 measurements, which misses our mark of 20%.", "Against 26 measured adsorption energies of metal atoms, nearly all on metals, r²SCAN+rVV10's median error is 26% (0.53 eV; always guessing the measured median gives 15%), and it binds too strongly in 21. That misses our mark of 10%.", "A harder search from other starts, begun on another potential, was made for 7 random cases of this sort (1 slower one had not ended, and may do worse). It changed none of 27 barriers by over 0.03 eV, and 1 more had a value in only one of the searches. Rearranged structures are only met by chance, and it met one over 0.1 eV below the usual search's lowest in none of those cases.", "In 4 random cases at steps, one more layer with a finer k-mesh and more vacuum changed barriers by a mean of 0.02 eV (4% of their mean size) and at most 0.05 eV, and adsorption energies by a mean of 0.01 eV (1% or less of their mean size) and at most 0.01 eV. It changed one case's Ehrlich–Schwoebel barriers by more, from +0.09 to -0.06 eV by a hop, and from -0.07 to -0.16 by exchange. Wider terraces weren't tried. "], "meanings": "An adsorption energy is from the clean slab and the free atom, and is negative where the atom binds. The terrace's hop runs along the step, between the first and second rows behind the edge's own. A barrier for descending counts from the lowest site at the brink, or from the terrace's if the brink has none. An Ehrlich–Schwoebel barrier is the descent's saddle less that of the terrace's hop. In an exchange the adatom takes the place of an atom of the edge, and pushes it out to the step's foot. Exchange on the terrace and along the foot isn't covered, though on some (100) faces it is the terrace's easier move.", "doubts": ["Some of these results are doubtful; see the notes after them."], "energies_eV": {"barrier for hopping on the terrace": {"PBEsol": 0.149, "r²SCAN+rVV10": 0.189, "RPBE": 0.144}, "barrier for hopping along the step's foot": {"PBEsol": 0.671, "r²SCAN+rVV10": 0.6, "RPBE": 0.564}, "barrier for descending by a hop": {"PBEsol": 0.553, "RPBE": 0.446}, "Ehrlich–Schwoebel barrier, by a hop": {"PBEsol": 0.448, "RPBE": 0.344}, "barrier for descending by exchange": {"PBEsol": 0.624, "r²SCAN+rVV10": 0.552, "RPBE": 0.56}, "Ehrlich–Schwoebel barrier, by exchange": {"PBEsol": 0.519, "r²SCAN+rVV10": 0.463, "RPBE": 0.459}, "energy at the step's foot, from the terrace": {"PBEsol": -1.04, "r²SCAN+rVV10": -0.994, "RPBE": -0.833}, "adsorption energy at the step's foot": {"PBEsol": -5.327, "r²SCAN+rVV10": -4.796, "RPBE": -4.034}}, "not_found": ["r²SCAN+rVV10 has no barrier for descending by a hop, as it didn't converge on a saddle at the top of the path."], "agreement_between_methods": ["The barrier for hopping along the step's foot spans 0.107 eV among these 3 methods, or 17% of their mean size.", "The adsorption energy at the step's foot spans 1.293 eV among these 3 methods, or 27% of their mean size.", "Of descent by a hop and descent by exchange, descent by a hop is lower in PBEsol and RPBE.", "They agree on the sign of each energy that more than one of them gives."], "rates_per_second": {"about": "At 25, 100, 250 and 400 °C, for crossing one copy of that saddle from the site that its barrier counts from, by transition-state theory with no tunnelling or recrossing. Every method takes PBEsol's prefactors, which treat the adatom alone, on a held slab, as a quantum harmonic oscillator. The prefactors haven't been checked against measurements, and an error of 0.1 eV in a barrier changes a rate 49-fold at 25 °C and 5.6-fold at 400 °C.", "hopping on the terrace": {"prefactor": "2.5e12, 2.5e12, 2.5e12, 2.5e12 (from vibrations of 3.3, 3.4 and 6.7 THz at the site, and 4.4 and 6.8 THz across the saddle)", "note": "The barrier is under 3 kT from 400 °C in PBEsol and RPBE. The motion is then no longer by separate hops, and the rate is only a scale.", "PBEsol": "7.6e9, 2.4e10, 9.2e10, 1.9e11", "r²SCAN+rVV10": "1.6e9, 7.0e9, 3.8e10, 9.7e10", "RPBE": "9.2e9, 2.9e10, 1.0e11, 2.1e11", "fastest_over_slowest": "5.8, 4.1, 2.7, 2.2"}, "hopping along the step's foot": {"prefactor": "6.7e12, 6.6e12, 6.6e12, 6.5e12 (from vibrations of 4.3, 4.5 and 6.4 THz at the site, and 2.8 and 6.8 THz across the saddle)", "PBEsol": "3.0e1, 5.7e3, 2.3e6, 6.2e7", "r²SCAN+rVV10": "4.8e2, 5.2e4, 1.1e7, 2.1e8", "RPBE": "2.0e3, 1.6e5, 2.4e7, 3.9e8", "fastest_over_slowest": "64, 28, 11, 6.3"}, "descending by a hop": {"prefactor": "2.6e12, 2.6e12, 2.6e12, 2.6e12 (from vibrations of 3.1, 3.5 and 6.9 THz at the site, and 4.3 and 6.7 THz across the saddle)", "PBEsol": "1.2e3, 8.8e4, 1.2e7, 1.9e8", "RPBE": "7.5e4, 2.5e6, 1.3e8, 1.2e9", "fastest_over_slowest": "64, 28, 11, 6.3"}, "descending by exchange": {"prefactor": "2.5e12, 2.5e12, 2.5e12, 2.5e12 (assumed to be that for hopping on the terrace, so these rates may be tenfold off or more)", "PBEsol": "7.1e1, 9.4e3, 2.4e6, 5.3e7", "r²SCAN+rVV10": "1.2e3, 8.8e4, 1.2e7, 1.8e8", "RPBE": "8.6e2, 6.9e4, 1.0e7, 1.6e8", "fastest_over_slowest": "16, 9.4, 4.9, 3.5"}}, "sites_and_saddles_in_PBEsol": {"terrace site": {"nearest_neighbours_A": "1 Rh at 2.37, 2 Rh at 2.38", "distance_beyond_the_edge's_row_A": -2.99, "height_over_the_edge's_row_A": 1.83, "most_displaced_atom_of_the_slab": "Rh, by 0.06 Å", "adatom's_Bader_charge_e": 0.17, "adatom's_Hirshfeld_moment_muB": 0.55, "cell's_moment_muB": 0.96, "change_in_the_work_function_eV": -0.29, "atoms_around_the_adatom_A": "Ni 0.00 0.00 0.00; Rh 0.00 1.22 -2.04; Rh -1.38 -1.12 -1.57; Rh 1.39 -1.12 -1.57; Rh 0.00 -3.30 -1.19; Rh -2.68 1.17 -2.03; Rh 2.68 1.17 -2.03; Rh 0.00 -0.76 -3.85"}, "saddle on the terrace": {"energy_over_the_terrace_site_eV": 0.149, "nearest_neighbours_A": "1 Rh at 2.30, 1 Rh at 2.31", "distance_beyond_the_edge's_row_A": -3.38, "height_over_the_edge's_row_A": 1.86, "most_displaced_atom_of_the_slab": "Rh, by 0.10 Å", "adatom's_Bader_charge_e": 0.17, "adatom's_Hirshfeld_moment_muB": 0.39, "cell's_moment_muB": 0.58, "change_in_the_work_function_eV": -0.3, "adatom's_rough_share_of_the_motion_along_the_path": 0.97, "atoms_around_the_adatom_A": "Ni 0.00 0.00 0.00; Rh -0.71 -1.55 -1.55; Rh 0.72 0.85 -2.02; Rh -1.96 0.77 -1.94; Rh 1.99 -1.44 -1.51; Rh 0.69 -3.70 -1.15; Rh -3.34 -1.47 -1.55; Rh -0.66 3.08 -2.45; Rh 3.37 0.79 -1.99; Rh 0.69 -1.15 -3.81"}, "site at the brink": {"energy_over_the_terrace_site_eV": 0.044, "nearest_neighbours_A": "1 Rh at 2.36, 2 Rh at 2.39", "distance_beyond_the_edge's_row_A": -0.74, "height_over_the_edge's_row_A": 1.83, "most_displaced_atom_of_the_slab": "Rh, by 0.05 Å", "adatom's_Bader_charge_e": 0.14, "adatom's_Hirshfeld_moment_muB": 0.46, "cell's_moment_muB": 0.81, "change_in_the_work_function_eV": -0.29, "atoms_around_the_adatom_A": "Ni 0.00 0.00 0.00; Rh 0.00 1.17 -2.05; Rh -1.36 -1.12 -1.62; Rh 1.36 -1.12 -1.62; Rh -2.68 1.12 -2.04; Rh 2.68 1.12 -2.04; Rh 0.00 -0.86 -3.84"}, "saddle of the descent by a hop": {"energy_over_the_terrace_site_eV": 0.597, "nearest_neighbours_A": "2 Rh at 2.29", "distance_beyond_the_edge's_row_A": 0.85, "height_over_the_edge's_row_A": 1.65, "most_displaced_atom_of_the_slab": "Rh, by 0.07 Å", "adatom's_Bader_charge_e": 0.13, "adatom's_Hirshfeld_moment_muB": 0.71, "cell's_moment_muB": 1.22, "change_in_the_work_function_eV": -0.28, "adatom's_rough_share_of_the_motion_along_the_path": 0.98, "atoms_around_the_adatom_A": "Ni 0.00 0.00 0.00; Rh 1.39 0.51 -1.75; Rh -1.39 0.51 -1.75; Rh 0.00 2.70 -2.17; Rh 1.34 -1.52 -3.43; Rh -1.34 -1.52 -3.43; Rh 0.00 0.73 -3.98"}, "saddle of the descent by exchange": {"energy_over_the_terrace_site_eV": 0.668, "nearest_neighbours_A": "1 Rh at 2.25, 1 Rh at 2.32, 1 Rh at 2.52, 1 Rh at 2.55", "distance_beyond_the_edge's_row_A": -0.54, "height_over_the_edge's_row_A": 1.05, "most_displaced_atom_of_the_slab": "Rh, by 1.32 Å, with its neighbours 1 Ni at 2.25, 1 Rh at 2.38, 1 Rh at 2.41, 1 Rh at 2.70, 1 Rh at 2.82 Å", "adatom's_Bader_charge_e": 0.1, "adatom's_Hirshfeld_moment_muB": 0.41, "cell's_moment_muB": 0.86, "change_in_the_work_function_eV": -0.03, "adatom's_rough_share_of_the_motion_along_the_path": 0.43, "atoms_around_the_adatom_A": "Ni 0.00 0.00 0.00; Rh 1.11 -1.81 -0.74; Rh -1.01 1.59 -1.36; Rh -2.26 -0.69 -0.88; Rh 1.68 1.44 -1.26; Rh -0.96 -0.50 -3.08; Rh 3.24 -0.69 -0.86; Rh 1.69 -0.52 -3.04; Rh 0.30 -2.84 -2.72; Rh 0.37 1.78 -3.56; Rh 0.37 3.74 -1.76; Rh -3.64 1.50 -1.33"}, "site at the step's foot": {"energy_over_the_terrace_site_eV": -1.04, "nearest_neighbours_A": "2 Rh at 2.41, 2 Rh at 2.53, 1 Rh at 2.59", "distance_beyond_the_edge's_row_A": 2.19, "height_over_the_edge's_row_A": -0.14, "most_displaced_atom_of_the_slab": "Rh, by 0.06 Å", "adatom's_Bader_charge_e": 0.16, "adatom's_Hirshfeld_moment_muB": 0.24, "cell's_moment_muB": 0.41, "change_in_the_work_function_eV": -0.06, "atoms_around_the_adatom_A": "Ni 0.00 0.00 0.00; Rh 1.37 0.14 -1.97; Rh -1.38 0.14 -1.97; Rh 1.34 2.13 -0.28; Rh -1.34 2.14 -0.28; Rh 0.00 -2.09 -1.54; Rh 0.00 2.41 -2.49; Rh 2.68 -2.12 -1.58; Rh -2.68 -2.12 -1.58"}, "saddle along the step's foot": {"energy_over_the_terrace_site_eV": -0.369, "nearest_neighbours_A": "1 Rh at 2.28, 2 Rh at 2.58, 1 Rh at 2.66", "distance_beyond_the_edge's_row_A": 2.76, "height_over_the_edge's_row_A": -0.2, "most_displaced_atom_of_the_slab": "Rh, by 0.15 Å", "adatom's_Bader_charge_e": 0.18, "adatom's_Hirshfeld_moment_muB": 0.5, "cell's_moment_muB": 0.8, "change_in_the_work_function_eV": -0.11, "adatom's_rough_share_of_the_motion_along_the_path": 0.98, "atoms_around_the_adatom_A": "Ni 0.00 0.00 0.00; Rh -0.01 0.75 -2.15; Rh 1.32 -1.53 -1.59; Rh -1.34 -1.53 -1.59; Rh -0.01 2.64 -0.35; Rh 2.67 0.71 -2.01; Rh -2.69 0.71 -2.01; Rh 2.67 2.72 -0.34; Rh -2.68 2.72 -0.34; Rh -0.01 -3.84 -1.18; Rh -0.01 -1.22 -3.91; Rh 1.34 2.99 -2.55; Rh -1.35 2.99 -2.55"}}, "clean_surface": {"work_function_eV": {"PBEsol": 5.1, "r²SCAN+rVV10": 5.03, "RPBE": 4.79}, "largest_Hirshfeld_moment_of_an_atom_muB": {"PBEsol": 0.0, "r²SCAN+rVV10": 0.74, "RPBE": 0.0}}, "free_atom": {"moment_muB": {"PBEsol": 2.0, "r²SCAN+rVV10": 2.0, "RPBE": 2.0}}, "notes_on_the_results": {"doubts": ["The clean slab is magnetic in r²SCAN+rVV10 (up to 0.74 μB on an atom), but not in PBEsol and RPBE. That magnetism may be an error of the functional, which its values then carry."]}, "run_times": ["r²SCAN+rVV10 relaxation of a bulk metal in the DFT code (1 atoms): 9 s on 8 vCPUs (AMD EPYC).", "r²SCAN+rVV10 relaxation of a clean slab (80 atoms): 2,381 s on 16 vCPUs (AMD EPYC).", "PBEsol relaxation of a bulk metal in the DFT code (1 atoms): 8 s on 8 vCPUs (AMD EPYC).", "PBEsol relaxation of a clean slab, 2 runs (80 atoms): 177 to 420 s each on 16 vCPUs (AMD EPYC).", "search for sites and paths on the learned potential PET-OMat-S v1.0.0 (81 atoms): 214 s on 8 vCPUs (AMD EPYC).", "PBEsol single points that steer the search in the DFT code, 8 runs (81 atoms): 12 to 18 s each on one H100.", "search for sites and paths on the learned potential PET-OMAD-S v1.0.0, corrected to the DFT points so far, 12 runs (81 atoms): 155 to 262 s each on 8 vCPUs (AMD EPYC, Intel Xeon).", "PBEsol points that settle a minimum, and its search for lower states, in the DFT code, 3 runs (81 atoms): 29 to 38 s each on one H100.", "PBEsol points that settle a saddle, and its search for lower states, in the DFT code, 4 runs (81 atoms): 39 to 45 s each on one H100.", "PBEsol single point of a clean slab, with the search for lower states, in the DFT code (80 atoms): 501 s on 16 vCPUs (AMD EPYC).", "PBEsol states of a free atom in the DFT code (1 atoms): 58 s on 8 vCPUs (AMD EPYC).", "PBEsol single points for the adatom's vibrations in the DFT code, 6 runs (81 atoms): 33 to 41 s each on one H100.", "r²SCAN+rVV10 single point of a clean slab, with the search for lower states, in the DFT code (80 atoms): 1,516 s on 16 vCPUs (AMD EPYC 9755).", "r²SCAN+rVV10 states of a free atom in the DFT code (1 atoms): 150 s on 8 vCPUs (AMD EPYC).", "r²SCAN+rVV10 points that settle a minimum, and its search for lower states, in the DFT code, 5 runs (81 atoms): 54 to 61 s each on one H100.", "r²SCAN+rVV10 points that settle a saddle, and its search for lower states, in the DFT code, 8 runs (81 atoms): 76 to 800 s each on one H100.", "r²SCAN+rVV10 single points that steer the search in the DFT code, 3 runs (81 atoms): 34 to 43 s each on one H100.", "RPBE relaxation of a bulk metal in the DFT code (1 atoms): 8 s on 8 vCPUs (AMD EPYC).", "RPBE relaxation of a clean slab, 2 runs (80 atoms): 194 to 525 s each on 16 vCPUs (AMD EPYC).", "RPBE single point of a clean slab, with the search for lower states, in the DFT code (80 atoms): 476 s on 16 vCPUs (AMD EPYC).", "RPBE states of a free atom in the DFT code (1 atoms): 18 s on 8 vCPUs (AMD EPYC).", "RPBE points that settle a minimum, and its search for lower states, in the DFT code, 3 runs (81 atoms): 31 to 35 s each on one H100.", "RPBE points that settle a saddle, and its search for lower states, in the DFT code, 4 runs (81 atoms): 36 to 106 s each on one H100."]}